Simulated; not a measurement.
{"formula": "Pb2HgCrO6", "space_group": "P-1", "property": "band gap under pressure", "method": {"name": "r²SCAN+rVV10, from cells of slightly less and more volume with the shape and atoms relaxed, at 0 K", "program": "dft", "known_error": "In our tests of r²SCAN on nine mostly stiff crystals without moments, the gap's dE/d ln V was on average 1.0 eV from the measured one and its dE/dP 7 meV per GPa, though a soft crystal's error per GPa can be many times that."}, "notes": ["The slopes leave out spin–orbit coupling, which can change them.", "The remaining notes are on the crystal's structure and ground state.", "The gap in r²SCAN+rVV10 is typically 20 to 30% too narrow, by our tests."], "caution": "Some of these results are doubtful; see the notes after them.", "structure": {"cell": {"a": 6.474, "b": 7.152, "c": 7.609, "alpha": 91.83, "beta": 92.36, "gamma": 111.58}, "sites": [["Pb", "2i", 0.1787, 0.2487, 0.3932], ["Pb", "2i", 0.221, 0.2453, 0.8657], ["Hg", "2i", 0.3134, 0.7999, 0.3669], ["Cr", "2i", 0.2995, 0.7351, 0.8519], ["O", "2i", 0.0537, 0.8906, 0.3678], ["O", "2i", 0.1622, 0.8898, 0.8701], ["O", "2i", 0.1584, 0.5501, 0.7097], ["O", "2i", 0.326, 0.6379, 0.0395], ["O", "2i", 0.4181, 0.2735, 0.625], ["O", "2i", 0.45, 0.1482, 0.2163]], "relaxed_in": "r²SCAN+rVV10", "starting_structure": "a measured one from the Crystallography Open Database"}, "values": {"gap_slope_with_pressure_meV_per_GPa": null, "gap_slope_with_log_volume_eV": null, "least_direct_gap_slope_with_log_volume_eV": null, "hydrostatic_bulk_modulus_GPa": null}, "ground_state": {"method": "r²SCAN+rVV10", "program": "dft", "energy_above_hull_meV_per_atom": 0, "band_gap_eV": 1.98, "band_gap_with_spin_orbit_eV": 2.0, "magnetic_order": "none"}, "notes_on_the_results": {"notes": ["Under pressure the structure rearranges, with atoms moving by up to 0.15 Å, so the numbers that follow may be far off, and don't count as results. With 2% less and more volume (steps of 0.02 in ln V), and the shape and atoms relaxed, the pressure changes by +0.62 and −0.43 GPa, which is a bulk modulus of 26.2 GPa. Each 1% of volume changes a by 0.06%, b by 0.11% and c by 0.61%, and the angles too. The r²SCAN+rVV10 gap changes by −63 meV when squeezed and by +46 meV when stretched, so dE/d ln V is 2.72 eV and dE/dP is −103.5 meV per GPa. The least direct gap changes by −66 meV when squeezed and by +49 meV when stretched, so its dE/d ln V is 2.88 eV and its dE/dP is −109.6 meV per GPa."]}, "run_times": {"this_property": ["r²SCAN+rVV10 relaxation in a fixed cell, 11 runs (20 atoms, 120 k-points): from 20 s (1 step) to 68 s (7 steps) on 16 vCPUs (AMD EPYC), summing to 8.0 min.", "r²SCAN+rVV10 single point with band energies, 3 runs (20 atoms, 36 k-points): from 9 s (bands at 38 k-points) to 14 s (bands at 78 k-points) on 16 vCPUs (AMD EPYC), summing to 35 s.", "Together these used 2.3 vCPU-hours."]}}